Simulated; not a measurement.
{"formula": "Li6OsN4", "space_group": "P4_2/nmc", "property": "effective masses", "method": {"name": "r²SCAN without spin–orbit coupling or phonons, as the bare bands' conductivity masses, averaged over each edge's carriers at 300 K", "program": "The DFT code and BoltzTraP2 26.3.1"}, "notes": ["A carrier's mass is the harmonic mean over directions.", "The distance to the next band is the least at one k-point, among the states within 0.1 eV of the edge.", "Spin–orbit coupling on its heavy atoms can change the masses markedly.", "The moments are held in their order, which a real crystal may have lost at 300 K. Another order, even of nearly the same energy, can halve or double a heavy mass.", "The remaining notes are on the crystal's structure and ground state.", "With spin–orbit coupling a gap in r²SCAN is usually too narrow, so it needn't be nearer the real one than the gap without.", "The magnetic orders were compared without spin–orbit coupling, which is strong on Os, and can change which is lowest.", "r²SCAN can choose the wrong magnetic order, or give one to a crystal that really has none."], "caution": "Some of these results are doubtful; see the notes after them.", "structure": {"origin_choice": 2, "cell": {"a": 6.647, "c": 4.854}, "sites": [["Li", "4d", 0.25, 0.25, 0.155], ["Li", "8f", 0.5358, 0.4642, 0.25], ["Os", "2a", 0.75, 0.25, 0.75], ["N", "8g", 0.25, -0.0038, 0.4414]], "relaxed_in": "r²SCAN", "starting_structure": "a calculated one from the Materials Project"}, "values": {"electron_mass_mₑ": 3.9, "electron_masses_by_direction_mₑ": {"in the ab plane": 2.7, "along c": 27}, "electron_density_of_states_mass_mₑ": 10, "effective_density_of_conduction_states_at_300_K_per_cm3": 8.1e+20, "distance_to_the_next_conduction_band_of_its_spin_eV": 0.08, "hole_mass_mₑ": 7.4, "hole_masses_by_direction_mₑ": {"in the ab plane": 6.5, "along c": 10}, "hole_density_of_states_mass_mₑ": 16, "effective_density_of_valence_states_at_300_K_per_cm3": 1.7e+21, "distance_to_the_next_valence_band_of_its_spin_eV": 0.0}, "ground_state": {"method": "r²SCAN", "program": "dft", "energy_above_hull_meV_per_atom": 0, "magnetic_order": "antiferromagnetic"}, "notes_on_the_results": {"notes": ["The gap of these bands, 0.37 eV, is well under HSE06's, 1.24, but HSE06 can overstate the gaps of such compounds, so either may be the nearer.", "The real crystal may be a metal, without these band edges.", "The magnetic cell is twice as large as the crystal's primitive cell. That folds the bands, so the next band can be the same one, brought from another wavevector.", "The remaining notes are on the crystal's structure and ground state.", "Without a U, the gap in r²SCAN of a compound with moments on an open d shell can be several times too narrow."], "on_the_method": {"known_error": "We have no test on magnets or on bands as narrow as its electrons' and holes', whose masses depend strongly on the functional, and whose real carriers often hop as small polarons."}}, "run_times": {"this_property": ["r²SCAN single point with band energies, 7 runs (44 atoms, 6×6×6 k-mesh, spin-polarised): from 22 s (bands at 2 k-points) to 94 s (bands at 320 k-points) on 16 vCPUs, summing to 7.1 min.", "BoltzTraP2, band interpolation and Boltzmann transport (44 atoms, 14 bands, 527 irreducible k-points): 19 s on 4 vCPUs (AMD EPYC).", "Together these used 1.9 vCPU-hours."]}}